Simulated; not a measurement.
{"what": "Modifying a surface, as before an etch: added F, on bare Al(111)", "coverage": "6 F atoms in the cell, which is 7.3 per nm², or 1/2 for each (1×1) cell of the unreconstructed face", "series": "The coverage changes, through 1, 3, 4, 6, 9, 12, 18 and 24 in the cell.", "method": "Plane-wave PAW DFT in our DFT code, with a smooth cutoff centred on 570 eV, a shifted 4×4 mesh, a dipole correction, and Gaussian smearing of 0.2 eV, extrapolated to zero. Slabs and gases were relaxed in r²SCAN+rVV10. RPBE and rev-vdW-DF2 are single points on the r²SCAN+rVV10 structures and lattice, and of those only rev-vdW-DF2 has dispersion. The cell keeps the untreated lattice, so a modified layer can be strained. Energies have no zero-point, thermal or spin–orbit terms, and none is a barrier. Each slab's energy had a search for lower electronic states, spin-polarised ones included. Each gas is the lowest of a few shapes, in each functional's own lowest spin, which needn't be the measured ground state.", "starting_surface": "Al₆₀, over 82.7 Å². The slab was cut from the bulk crystal, with 5 atomic layers. The lowest 2 are held at the bulk's places.", "search": "Basin hopping with short anneals, on the learned potentials PET-MAD-XS and PET-MAD-S (1.6), which have no spin, tried 8,640 structures, with the added atoms on the surface, in its bonds and beneath it. From the lowest, 400 more were tried on another learned potential. The lowest structures at a lower coverage (repeated at other sites) and with other added elements were also tried here, first on a learned potential. The surface's own atoms could move, but none was added or lost. A structure didn't count if a molecule had come off, if two like added atoms had bonded, if one lay among the held atoms, or if it stood over 6 Å above the starting top. DFT calculated 20 of them and relaxed 18, with PET-MAD-S choosing the optimiser's steps. DFT ranked them without spin, apart from the few that had a search for lower states. The lowest in this cell needn't be the real surface's form, nor one that it can reach.", "known_errors": "This kind's check against measurements passed for structures, and missed for energies and levels. In r²SCAN+rVV10, 25 bond lengths of adatoms on metals, Si and Ge were off by a mean 1.3% (0.03 Å), and the commonest site was right in all 30 layers, though for I on Ni(100) the lowest structure was a rebuilt one, and not the measured overlayer. It overbound H, O, Cl and I on metals by a mean 12% of the bond to the free atom (0.41 eV in 14 cases, against a mark of 8%), and by 28% in the four with a halogen. On those 14, rev-vdW-DF2 erred by 12% and RPBE by 5%. They take the lowest calculated coverage, which can be below the measured one. In r²SCAN+rVV10, eight changes of a work function, ionisation energy or electron affinity were off by a mean 38% (0.51 eV, against a mark of 25%), and 11 of 12 measured signs were right. The largest error was 87% (2.6 eV), for O on diamond, where the search found a rebuilt layer that the real surface needn't have. Against nine measured enthalpies of reactions among main-group gases, the bare electronic energies were off by a mean 2% (0.16 eV) in r²SCAN+rVV10, 8% in RPBE, 5% in rev-vdW-DF2 and 2% in HSE06. Against four of tungsten's fluorides, which also lack spin–orbit coupling, r²SCAN+rVV10 overbound by a mean 7% (0.9 eV). Removal energies haven't been checked against measurements, and aren't etch rates. They can jump by several eV between coverages, with how well the hole heals. Of about 1,600 whose remaining atoms another calculation also reached, a fifth were over 10% lower with the rest in its lowest known form. RPBE's removal energies can be far below the others'. In one test each on Si, TiN and HfO₂, relaxing the slabs in RPBE at its own volume raised them by 1, 5 and 19% (up to 0.65 eV), which closed under a fifth of that difference. A second search, twice as hard and from another seed, ended over 0.05 eV a cell above or below the first in 3 of 78 plain overlayers, and in 33 of 76 rebuilt layers. Those 33 differed by a median 3% of the mean reaction energy (0.04 eV), and four by over 10%. On the same structures and one k-point, VASP differed from our DFT code by a mean 0.7% in both 173 reaction energies (0.01 eV) and 100 removal energies (0.03 eV). Lower structures can still have been missed. A rebuilt layer's shift of levels depends on the structure that its search ended in, which all the methods share. In 76 such layers a second search moved it by a mean 22% (0.24 eV) in r²SCAN+rVV10, and by up to 2 eV, with a change of sign. It moved 78 plain overlayers' shifts by a mean 4%, and seven of those by 0.05 to 0.5 eV.", "lowest_structure_in_r²SCAN+rVV10": "Back bonds broken in the cell: 16. Added atoms that lie beneath a neighbour: 2. Atoms other than H, N, O, S and halogens that lie over 1.2 Å from the starting places that they best match: 2 Al (up to 3.5 Å; 2 lifted by over 1.5 Å, and at most 3.0).", "reaction_energies_eV (negative is downhill)": [{"reaction": "1/2 F₂(g) → F(surface)", "mean_from_the_starting_surface": {"r²SCAN+rVV10": -4.58, "RPBE": -4.08, "rev-vdW-DF2": -4.4}, "methods_on_its_sign": "they agree", "mean_from_4_to_6_in_the_cell": {"r²SCAN+rVV10": -4.66, "RPBE": -4.12, "rev-vdW-DF2": -4.45}}, {"reaction": "F(g) → F(surface)", "mean_from_the_starting_surface": {"r²SCAN+rVV10": -5.44, "RPBE": -5.06, "rev-vdW-DF2": -5.58}, "methods_on_its_sign": "they agree"}, {"reaction": "HF(g) → F(surface) + 1/2 H₂(g)", "mean_from_the_starting_surface": {"r²SCAN+rVV10": -1.77, "RPBE": -1.39, "rev-vdW-DF2": -1.69}, "methods_on_its_sign": "they agree"}], "taking_off_an_atom": {"about": "The energy to take one atom of the surface into the gas, alone or with ligands from within 5 Å. PET-MAD-S ranked up to 12 unlike atoms that have enough within that reach, mostly with only their own and the nearest others, and DFT relaxed what the easiest of those left behind. That had no further search, so each value is an upper bound on its reaction's energy in this cell. A lone atom was taken from a modified site. Bonds and moves are net changes, since a like atom can drop into the hole. Only these products were tried.", "from_this_surface": [{"leaves_as": "AlF(g)", "its_unpaired_electrons_in_r²SCAN+rVV10": 0, "energy_eV": {"r²SCAN+rVV10": 2.72, "RPBE": 1.82, "rev-vdW-DF2": 2.17}, "methods_on_the_sign": "they agree", "bonds_cut": {"Al–Al": 8, "Al–F": 1}, "net_bonds_gained_by_the_rest": {"Al–Al": 6, "Al–F": -1}, "its_ligands": "It had none of its 1 ligand, and took 1 from other atoms.", "atoms_tried": 12, "largest_move_of_the_rest_Å": 2.08}, {"leaves_as": "AlF₃(g)", "its_unpaired_electrons_in_r²SCAN+rVV10": 0, "energy_eV": {"r²SCAN+rVV10": 2.32, "RPBE": 1.28, "rev-vdW-DF2": 1.97}, "methods_on_the_sign": "they agree", "bonds_cut": {"Al–F": 3}, "its_ligands": "It had 3 of its 3 ligands already.", "atoms_tried": 10, "largest_move_of_the_rest_Å": 0.26}], "from_the_starting_surface": [{"leaves_as": "Al(g)", "its_unpaired_electrons_in_r²SCAN+rVV10": 1, "energy_eV": {"r²SCAN+rVV10": 4.39, "RPBE": 3.73, "rev-vdW-DF2": 3.83}, "methods_on_the_sign": "they agree", "bonds_cut": {"Al–Al": 9}, "atoms_tried": 1, "largest_move_of_the_rest_Å": 0.04}]}, "the_modified_layer": {"about": "All in r²SCAN+rVV10, as means over each group. For the surface's own atoms, two numbers are the values before and after the modification. Bonds are judged by distance. A back bond joins two of the starting surface's atoms, other than H and terminal groups, and counts as broken once it's 25% longer or another atom has gone into it. ICOHP (more negative for a stronger covalent bond, and not a bond energy) and the bond order ICOBI come from our DFT code's own, still provisional projection, and compare only between bonds of the same elements. Bader's charges are left out where their basins are in doubt. Löwdin's depend on the projection, and show only trends.", "added_atoms": [{"atoms": "2 F, bonded to 2 Al, with at least one of those over 0.6 Å above it", "height_over_those_Å": 0.53, "Bader_charge_e": -0.96, "Löwdin_charge_e": -0.48, "F–Al": {"length_Å": 1.863, "range_Å": [1.71, 2.03], "ICOHP_eV": -4.57, "ICOBI": 0.36}}, {"atoms": "2 F, bonded to 1 Al", "height_over_those_Å": 1.33, "Bader_charge_e": -0.88, "Löwdin_charge_e": -0.53, "F–Al": {"length_Å": 1.639, "ICOHP_eV": -7.55, "ICOBI": 0.67}}, {"atoms": "2 F, bonded to 2 Al", "height_over_those_Å": 0.42, "Bader_charge_e": -0.95, "Löwdin_charge_e": -0.47, "F–Al": {"length_Å": 1.804, "range_Å": [1.73, 1.86], "ICOHP_eV": -4.97, "ICOBI": 0.38}}], "lowest_and_highest_added_atom_over_the_starting_top_Å": [1.16, 4.55], "mean_distance_to_the_nearest_like_added_atom_Å": {"F": 2.66}, "the_surface's_atoms": [{"atoms": "3 Al, bonded to 1 F of the added atoms", "rise_Å": 0.03, "Bader_charge_e": [0.01, 0.42], "change_of_Löwdin_charge_e": 0.23, "back_bonds_an_atom": {"before": 9.0, "kept": 7.7, "broken": 1.3}, "kept_back_bonds": {"to": "Al", "length_Å": [2.836, 2.838], "ICOHP_eV": [-1.92, -2.07], "ICOBI": [0.299, 0.318]}}, {"atoms": "1 lifted Al, bonded to 3 F of the added atoms", "rise_Å": 1.65, "Bader_charge_e": [0.01, 1.42], "change_of_Löwdin_charge_e": 1.14, "back_bonds_an_atom": {"before": 9.0, "kept": 1.0, "broken": 8.0}, "kept_back_bonds": {"to": "Al", "length_Å": [2.82, 2.58], "ICOHP_eV": [-2.22, -4.72], "ICOBI": [0.344, 0.735]}}, {"atoms": "1 lifted Al, bonded to 4 F of the added atoms", "rise_Å": 2.99, "Bader_charge_e": [0.01, 2.62], "change_of_Löwdin_charge_e": 1.63, "back_bonds_an_atom": {"before": 9.0, "kept": 0.0, "broken": 9.0}}], "broken_back_bonds_in_the_cell": 16}, "levels_eV": {"work_function_before_and_after": {"r²SCAN+rVV10": [4.19, 4.71], "RPBE": [4.02, 4.58], "rev-vdW-DF2": [4.24, 4.84]}, "its_change": {"r²SCAN+rVV10": 0.52, "RPBE": 0.56, "rev-vdW-DF2": 0.6}}, "other_structures": {"others_that_r²SCAN+rVV10_relaxed_to_within_0.01_to_0.2_eV_a_cell": 6, "some_with_other_sites_or_bonds (which needn't be the next lowest)": [{"r²SCAN+rVV10_energy_above_this_one_eV_a_cell": 0.0, "added_atoms": "3 F bonded to 2 Al; 2 F bonded to 2 Al, with at least one of those over 0.6 Å above it; 1 F bonded to 1 Al. Broken bonds of the surface's own: 8."}, {"r²SCAN+rVV10_energy_above_this_one_eV_a_cell": 1.69, "added_atoms": "6 F bonded to 2 Al. Broken bonds of the surface's own: 0."}]}, "structure": {"about": "Relaxed in r²SCAN+rVV10, in Cartesian Å, and without its 36 deepest atoms.", "cell": [[9.77, 0.0, 0.0], [-4.885, 8.461, 0.0], [0.0, 0.0, 29.0]], "added": ["F 6.24 4.35 15.85", "F 4.15 4.83 14.08", "F 1.82 6.22 14.04", "F -3.21 5.68 13.35", "F 6.12 3.05 13.35", "F 2.31 4.06 12.46"], "others": ["Al 5.82 4.45 14.28", "Al 2.93 5.65 12.95", "Al 6.55 2.82 11.38", "Al -3.10 5.74 11.35", "Al -0.79 1.43 11.27", "Al 1.65 0.06 11.23", "Al 6.50 0.05 11.23", "Al 1.64 2.84 11.23", "Al 4.13 7.14 11.21", "Al -0.76 7.12 11.19", "Al -0.79 4.22 11.17", "Al 4.05 1.43 11.15", "Al 5.67 4.25 9.10", "Al 3.26 5.63 8.95", "Al 0.83 4.24 8.95", "Al 0.84 7.03 8.94", "Al 3.25 2.85 8.94", "Al 3.26 8.46 8.92", "Al 8.12 2.82 8.92", "Al -4.06 7.04 8.92", "Al 5.73 1.43 8.91", "Al 0.80 1.40 8.90", "Al -1.63 5.66 8.90", "Al 3.27 0.01 8.89"]}, "run_times": ["r²SCAN+rVV10 relaxation of the starting surface in our DFT code, with other functionals' single points (60 atoms): 284 s on 16 vCPUs (AMD EPYC).", "r²SCAN+rVV10 relaxations of a gas in our DFT code, with other functionals' single points, 7 runs (1 to 4 atoms): 29 to 1,851 s each on 8 vCPUs (AMD EPYC, Intel Xeon).", "relaxations with the treatment undone, on the learned potential PET-MAD-S (1.6): 25 s on 32 vCPUs (Intel Xeon).", "r²SCAN+rVV10 relaxations of the surfaces that products leave behind, in our DFT code, with other functionals' single points, 2 runs (59 to 64 atoms): 225 to 1,257 s each on 32 vCPUs (Intel Xeon).", "basin hopping on the learned potentials PET-MAD-XS and PET-MAD-S (1.6), 2 runs (66 atoms): 771 to 1,099 s each on 16 vCPUs (AMD EPYC).", "random changes to structures, with no calculation, 2 runs: 5 to 6 s each on 4 vCPUs (AMD EPYC).", "relaxations with a learned potential, and not DFT, 5 runs (66 atoms): 1 to 23 s each on one shared H100.", "r²SCAN+rVV10 relaxations of a coverage's candidates in our DFT code, with other functionals' single points (66 atoms): 3,991 s on 32 vCPUs (Intel Xeon)."]}